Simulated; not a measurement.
{"film": "amorphous Ga–Zn oxide (Ga:Zn = 5:1)", "defect": "one added H", "series": "Added H atoms in amorphous Ga–Zn oxide (Ga:Zn = 5:1), from site to site", "method": "Plane-wave PAW DFT in our DFT code, at the one k-point (¼, ¼, ¼) and at the film's own fixed lattice. r²SCAN found the structures, with the middle of a smooth cutoff at 330 eV in the searches and then at 540 eV. HSE06, DD-PBE0 and HISS are single points at those structures, at 510 eV. DD-PBE0 has 1/ε∞ = 0.309 of exact exchange, by the film's calculated ε∞, and HISS is a double range-separated hybrid. An even number of electrons was relaxed without spin, and then tested for a lower magnetic state in r²SCAN, but in the hybrids only at saddles with a narrow gap. \"HSE06, relaxed\" is no single point, but has each structure converged again in HSE06. At each charge DFT relaxed starting structures about the site, and for a full shell that stayed there a learned potential proposed more. The lowest form at the site was taken, which needn't be the lowest in the cell. Where hops were searched, it then settled, step by step, into any lower minimum that it reaches with its electrons kept, either over less than 0.2 eV or, if that minimum is no hop away, by a way no higher than its lowest hop. Values are for the settled form unless they say otherwise. H was searched throughout one sphere, of radius 3.5 Å about an O, so its forms lie at different places. At +1 it's a hydroxyl. At −1 it was searched as H⁻ on metal, and separately as a hydroxyl beside two electrons that metals trap within 4.2 Å of the H, and a level takes the lower of those in each method unless it says otherwise. That second search mostly began by drawing two metals together as the O between them made way. It had no learned potential, hops or settling, so how fast its form arises is unknown, and charge 0 wasn't started from it. A formation energy has the Fermi level at the conduction edge, counts O from ½O₂ and H from ½H₂ at rest, and has Kumagai and Oba's correction for a charge's images. A level (q/q′) is the Fermi level at which those charges tie. Levels are counted from the same method's conduction edge in the perfect cell, with its atoms at rest, so a negative one is in the gap and a positive one in the band. That edge is at Γ, from a 2×2×2 mesh. Electrons that spread over more than a quarter of the atoms are the band's, and give no value. Atoms' shares and charges, lengths and harmonic wavenumbers are r²SCAN's. A free energy adds the ideal gas and three modes for each atom that comes or goes, and no other change in the film's vibrations or edges. To see whether the glass itself had relaxed, each full shell's form was undone, with any missing O put back in the best of up to 25 holes. A form one hop away wasn't, and may include such a gain. It's the end of one of the lowest few hops, and others may end lower. In, Ga and Zn count as bonded to O within 2.65, 2.35 and 2.5 Å, and to H within 2.45, 2.2 and 2.25. A bond to O is broken or made if it passes that by 0.15 Å on both sides. Coordinates are in Å from the O, the vacant site, the H or the middle of two H.", "film's_making": "The film is modelled by 8 cubic, periodic and stoichiometric cells of 174 atoms, with no surface and no hydrogen of their own. A learned potential cooled each from a melt, at 10 K/ps from 1,900 to 700 K, at no pressure. r²SCAN relaxed the cells to zero pressure, though a cube keeps a shear stress of about 1 GPa, and aged them: it put a vacancy (neutral, and +2) or a proton at each O, or a hydride beside each metal atom, relaxed, undid that and relaxed again, and kept any form that was over 0.04 eV lower with no O–O or metal–metal bond. A wider search can still find lower ones. A sputtered or ALD film isn't made so, and its structure may differ.", "known_errors": "At 34 sites r²SCAN's search was repeated with twice the effort and another seed. Of their 60 forms, 49 kept their energy within 0.05 eV. Seven came out lower, by up to 0.4 eV (about 30% of r²SCAN's gap), and four higher, by up to 0.75. Forms in five compositions were relaxed again in cells eight times as large, in r²SCAN at the lower cutoff and with no new search. Some bare vacancies then gave their electrons to the band, and fell by 0.4 to 1.5 eV (30% of r²SCAN's gap or more), so the small cell can hold forms that a film wouldn't. They were all three neutral ones whose filled level lay within 0.3 eV of the conduction edge, three of 13 from there to 0.7, and seven of nine at +1 within 0.6, but none of 13 deeper forms. With electrons kept at the defect, 39 levels moved by 0.05 eV (root mean square; 4% of that gap), and 81 formation energies by 0.06, but 20 others, in which more than five atoms move over 0.5 Å, by 0.18 (15%). At the same structures, 16 r²SCAN levels differed in VASP by 0.04 eV, and 40 formation energies by 0.07 (root mean squares; 3 and 5% of the gap). From each method's conduction edge, 29 levels lay on average 0.57 eV higher in r²SCAN than in the RPA with G₀W₀'s edge, and 0.40 higher in HSE06 (19 and 14% of G₀W₀'s gap). DD-PBE0's and HISS's differed from the RPA's by 2 and 5% of it (root mean squares), though their gaps are 17% wider. Those tests were made before the hydroxyl was searched at −1. With about twice the starts its energy stayed within 0.05 eV at 17 of 24 sites, fell at six, by up to 0.3 eV (about 25% of r²SCAN's gap), and rose at one, by 0.4. A site then also starts from the whole cell's other minima, which lowered about one in eight, by a median of 0.3 eV and up to 1.2. Others may be missed by as much. In cells eight times as large, 20 forms with two electrons trapped beside one H were relaxed again too. Five of the nine whose filled level lay over r²SCAN's conduction edge or within 0.3 eV of it gave them to the band, but none of 11 deeper ones. With their electrons kept, their levels moved by 0.05 eV (root mean square; 3% of r²SCAN's gap). With the hydroxyl, 13 r²SCAN levels differed in VASP by 0.02 eV (2% of the gap), and 11 lay on average 0.57 eV over the RPA's, HSE06's 0.36 over, DD-PBE0's 0.04 under and HISS's 0.06 over (19, 12, 1 and 2% of G₀W₀'s gap). The correction for images puts its whole charge at the H, which by a model of two point charges lowers its level by about 0.02 eV.", "lab_check": "We found no measured thermodynamic level or formation energy of this defect in an amorphous film, so those and their trends with composition are unchecked. r²SCAN and HSE06 make H a shallow donor in crystalline ZnO, In₂O₃ and β-Ga₂O₃, as H or muonium is observed to be, while DD-PBE0 and HISS put its (+1/−1) level 0.3 eV under β-Ga₂O₃'s conduction edge. In dense amorphous InGaZnO₄ each method makes the lowest H⁺ stabler than the lowest H⁻ up to the conduction edge, in all eight cells, and in HSE06 no neutral atom was stable at any of 58 sites, as measured carriers and muons imply. A hydroxyl beside two trapped electrons, which was searched after that check, is stabler than the cell's lowest H⁺ at the edge in one of them in DD-PBE0 and HISS, and in none in r²SCAN or HSE06. With no bar set, H⁻'s filled level there (at the 50 or so sites where it stood out from the valence band) was on average 27% shallower in HSE06 than a measured state that grows with H but may be OH's, and 3 to 6% deeper in HISS and DD-PBE0. Five of hydrogen's harmonic wavenumbers in crystalline ZnO and In₂O₃ were 5.3% from measured ones in r²SCAN (root mean square, with the stretches' anharmonicity taken out), which just misses our bar of 5%. HSE06's gap of amorphous InGaZnO₄ is 21% under measured ones, and DD-PBE0's and HISS's are 8 to 9% over.", "cell": {"atoms": "Ga60 Zn12 O102", "side_Å": 12.83, "film's_density_g/cm³": 5.2}, "site": "cell 5, site 145, an O that was chosen at random, apart from its cell's others", "cell's_gap_eV": {"r²SCAN": 2.24, "HSE06": 3.39, "DD-PBE0": 4.71, "HISS": 4.43, "HSE06, relaxed": 3.41}, "calculated_static_permittivity_in_the_correction": 11.0, "charges": [{"charge": "+1", "starting_structures": "61, of which 9 went to another place or bonding", "hydrogen_is": "a hydroxyl", "hydrogen": [{"nearest_O_Å": 0.972, "next_O_Å": 2.17, "between_those_O_Å": 2.9, "nearest_O's_metals": "Ga at 1.89 Å (4 O), Ga at 1.92 Å (4 O)", "Bader_charge_e": 0.62}], "from_the_chosen_site_Å": 3.46, "film's_change": {"furthest_move": "O by 0.75 Å", "move_over_0.5_Å": "1 O", "bonds_broken": "1 Ga–O and 1 Zn–O"}, "atoms_within_3.5_Å_xyz": "H 0.00 0.00 0.00; O 0.36 -0.90 -0.06; O -1.94 0.78 -0.55; Ga -0.99 -2.13 0.52; Ga 1.80 -1.18 -1.26; O -0.36 2.16 1.39; O 0.59 2.23 -1.44; O -1.44 -1.25 2.10; Ga -1.15 1.71 -1.97; Ga 0.89 2.91 0.29; O 1.04 -0.66 -2.84; O -2.22 -2.07 -0.92; Zn -2.18 2.42 0.59; O 3.24 -0.08 -0.88; Ga -3.25 -0.46 -0.72; O 0.82 0.27 3.33; Ga -0.67 -1.44 -3.09", "H's_wavenumbers_cm⁻¹": [3634, 1054, 562], "formation_energy_eV": {"r²SCAN": -0.09, "HSE06": 0.18, "DD-PBE0": 0.72, "HISS": 0.53, "HSE06, relaxed": 0.23}, "of_which_the_images'_correction_in_r²SCAN_eV": 0.12}, {"charge": "0", "searched_without": "any start from the hydroxyl beside trapped electrons, which with one electron may be a form too, and the lowest", "starting_structures": "2, of which 2 gave electrons to the conduction band", "no_form": "r²SCAN found none here, and the hybrids weren't tried."}, {"charge": "−1", "searched_as": "H⁻ on metal", "starting_structures": "45, of which 9 went to another place or bonding and 3 gave electrons to the conduction band", "hydrogen_is": "H on metal", "hydrogen": [{"nearest_O_Å": 2.351, "its_metals": "Ga at 1.55 Å (4 O)", "Bader_charge_e": -0.41}], "from_the_chosen_site_Å": 2.14, "film's_change": {"furthest_move": "O by 0.61 Å", "move_over_0.5_Å": "1 O", "bonds_broken": "2 Ga–O and 1 Zn–O", "bonds_made": "4 Ga–O"}, "atoms_within_3.5_Å_xyz": "H 0.00 0.00 0.00; Ga 1.02 1.06 -0.49; Ga -1.32 -0.16 -1.86; O -1.14 -0.26 2.04; O -0.51 1.51 -1.84; O -0.01 -2.47 0.43; O 2.38 0.30 0.77; Ga -1.79 -1.67 0.90; O 0.11 -1.30 -2.29; O -2.49 -0.72 -0.58; Ga 0.84 -2.63 -1.18; O 2.01 0.81 -2.12; O -0.95 2.86 0.73; O 1.70 2.69 0.30; Ga 0.26 -0.28 3.17", "H's_wavenumbers_cm⁻¹": [1967, 940, 609], "highest_filled_Kohn–Sham_level_with_over_8%_on_H,_where_near_or_over_the_valence_edge_eV": {"r²SCAN": -1.73, "HSE06": -2.73, "DD-PBE0": -3.98, "HISS": -3.6, "HSE06, relaxed": -2.75}, "formation_energy_eV": {"r²SCAN": 0.9, "HSE06": 0.69, "DD-PBE0": 0.15, "HISS": 0.34, "HSE06, relaxed": 0.68}, "of_which_the_images'_correction_in_r²SCAN_eV": 0.15, "to_add_for_a_free_energy_eV": {"for its H, against 0.05 bar of H₂": {"100 °C": 0.33, "250 °C": 0.45}}}, {"charge": "−1", "searched_as": "a hydroxyl beside two trapped electrons", "starting_structures": "81, of which 36 went to another place or bonding, 10 gave electrons to the conduction band and 2 trapped their charge elsewhere in the film", "hydrogen_is": "a hydroxyl", "hydrogen": [{"nearest_O_Å": 0.97, "next_O_Å": 2.35, "between_those_O_Å": 3.11, "nearest_O's_metals": "Ga at 2.01 Å (4 O), Ga at 2.01 Å (3 O)", "Bader_charge_e": 0.58}], "trapped_electrons": {"of_the_highest_filled_level": "Ga with 3 O has 21% (and gains 0.69 e), Ga with 3 O has 17% (and gains 0.56 e)", "closest_of_those_metals": "Ga–Ga at 2.41 Å, against 3.42 in the perfect film"}, "from_the_chosen_site_Å": 0.96, "film's_change": {"furthest_move": "O by 3.01 Å", "move_over_0.5_Å": "4 O and 3 Ga", "bonds_broken": "6 Ga–O and 1 Zn–O", "bonds_made": "5 Ga–O"}, "atoms_within_3.5_Å_xyz": "H 0.00 0.00 0.00; O 0.74 0.59 -0.23; O -0.52 -1.32 1.87; Ga 2.38 -0.46 0.28; Ga 0.73 2.26 0.89; O -1.68 -1.85 -0.71; Ga -1.56 0.27 2.10; O -0.29 1.55 2.22; O -2.81 0.36 0.79; O 1.94 -2.25 0.19; O 0.98 -1.65 -2.34; O 2.14 -0.16 2.13; Ga -0.55 2.29 -2.03; O -0.05 3.14 -0.50; Ga -1.46 -2.68 0.99; Ga -0.81 -2.16 -2.30; Ga 0.91 -1.24 3.07", "H's_wavenumbers_cm⁻¹": [3672, 877, 645], "trapped_electrons'_Kohn–Sham_level_eV": {"r²SCAN": -1.74, "HSE06": -2.59, "DD-PBE0": -3.78, "HISS": -3.33, "HSE06, relaxed": -2.58}, "formation_energy_eV": {"r²SCAN": 0.85, "HSE06": 0.6, "DD-PBE0": 0.04, "HISS": 0.15, "HSE06, relaxed": 0.59}, "of_which_the_images'_correction_in_r²SCAN_eV": 0.06, "relaxed_at_+1,_in_r²SCAN_at_the_lower_cutoff": {"over_the_form_given_at_+1_eV": 1.73, "film's_furthest_atom_from_its_first_place_Å": 3.18}}], "level_(+1/−1)_from_the_conduction_edge_eV": {"r²SCAN": 0.47, "HSE06": 0.21, "DD-PBE0": -0.34, "HISS": -0.19, "HSE06, relaxed": 0.18}, "that_level_with_each_form_at_−1_eV": {"searched as H⁻ on metal": {"r²SCAN": 0.49, "HSE06": 0.26, "DD-PBE0": -0.28, "HISS": -0.09, "HSE06, relaxed": 0.22}, "searched as a hydroxyl beside two trapped electrons": {"r²SCAN": 0.47, "HSE06": 0.21, "DD-PBE0": -0.34, "HISS": -0.19, "HSE06, relaxed": 0.18}}, "stable_charge_at_the_conduction_edge,_before_any_hop": {"r²SCAN": "+1", "HSE06": "+1", "DD-PBE0": "−1", "HISS": "−1", "HSE06, relaxed": "+1"}, "those_methods_agree_on_it": false, "notes": ["In the second form at −1, a start whose charge was trapped further off, and so doesn't count as this defect's, lay 0.1 eV lower in the search.", "In the second form at −1, the film doesn't go back once the defect is undone, but in r²SCAN stays 1.45 eV over where it began."], "note_on_the_runs": "A run of rough relaxations has up to four, with the time of all and the steps of the longest.", "run_times": ["rough r²SCAN relaxations of a search, in our DFT code, 56 runs (174 to 175 atoms): 95 to 2,221 s each on 4 vCPUs (AMD EPYC, AMD EPYC 9755, Intel Xeon).", "relaxations with a learned potential, and not DFT, 2 runs (175 atoms): 6 to 7 s each on one shared H100.", "r²SCAN relaxation and single point, in our DFT code, 7 runs (174 to 175 atoms): 148 to 392 s each on 8 vCPUs (AMD EPYC, AMD EPYC 9755, Intel Xeon).", "single points in HSE06, DD-PBE0, HISS, with the search for lower states, in our DFT code, 3 runs (175 atoms): 1,395 to 1,929 s each on 16 vCPUs (AMD EPYC 9755, Intel Xeon 6975P-C).", "HSE06 relaxation and single point, in our DFT code, 3 runs (175 atoms): 619 to 928 s each on 16 vCPUs (AMD EPYC 9755, Intel Xeon 6975P-C).", "r²SCAN force constants by finite differences, in our DFT code, 3 runs (175 atoms): 168 to 620 s each on 8 vCPUs (AMD EPYC, AMD EPYC 9755, Intel Xeon).", "the molecule H₂ in each method, in our DFT code (2 atoms): 41 s on one H200.", "single points in HSE06, DD-PBE0, HISS, with the search for lower states, in our DFT code (174 atoms): 39 s on one H100.", "HSE06 relaxation and single point, in our DFT code (174 atoms): 24 s on one H100.", "single points in r²SCAN, HSE06, DD-PBE0, HISS, with the search for lower states, in our DFT code (174 atoms): 126 s on one H100.", "single points in HSE06, with the search for lower states, in our DFT code (174 atoms): 47 s on one H100."]}